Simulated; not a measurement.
{"formula": "Li8Nb2O9", "space_group": "P-1", "property": "doping limits", "method": {"name": "r²SCAN supercells of the charged native defects, at one k-point, corrected for their size, and set against HSE06's band edges", "program": "VASP 6.6.1, with our DFT code for the band edges and the permittivity, and pydefect 0.10.1 for the correction", "known_error": "Where two crystals' limits differed by 0.75 eV or more, the one with the lower value had reached the higher measured carrier density in 26 of 26 p-type pairs, mostly against three oxides, and 36 of 47 n-type ones, and in wide gaps the limits can be too hopeful by 0.7 eV or more."}, "notes": ["A limit is the Fermi level at which the first of these native defects costs nothing, and says nothing of whether a dopant dissolves or is shallow.", "Aligned by the mean electrostatic potential, HSE06's valence-band top lies 0.77 eV below r²SCAN's, and its conduction-band bottom 0.33 eV above r²SCAN's, whose gap is 3.84 eV with the supercell's settings. HSE06 can make a gap this wide too narrow, and both limits too hopeful. In our tests the limits were up to 0.7 eV too hopeful in main-group oxides and nitrides, and the gaps fell shortest in salts, while those of titanates and a tantalate were about right. The chemical potentials are bounded by the crystal's competing phases, calculated in our DFT code with r²SCAN at 0 K, and by O₂ at 1000 K and 1 bar, with free energies from CODATA and the NIST-JANAF tables. Any lower form of its own formula is ignored.", "The remaining notes are on the crystal's structure and ground state.", "In a wide-gap oxide of Ti, V, Nb, Ta, Mo or W, the gap in r²SCAN is typically 0 to 15% below the measured edge of absorption, by our tests."], "structure": {"cell": {"a": 5.845, "b": 8.763, "c": 15.144, "alpha": 87.15, "beta": 79.16, "gamma": 70.65}, "sites": [["Li", "2i", 0.0216, 0.1257, 0.0429], ["Li", "2i", 0.0672, 0.6216, 0.462], ["Li", "2i", 0.0913, 0.8776, 0.7368], ["Li", "2i", 0.0957, 0.4083, 0.1429], ["Li", "2i", 0.1705, 0.6239, 0.2383], ["Li", "2i", 0.1751, 0.8702, 0.5372], ["Li", "2i", 0.2056, 0.3732, 0.9605], ["Li", "2i", 0.2445, 0.909, 0.3459], ["Li", "2i", 0.2856, 0.6274, 0.0498], ["Li", "2i", 0.2897, 0.3758, 0.7625], ["Li", "2i", 0.3297, 0.1289, 0.4456], ["Li", "2i", 0.3684, 0.8394, 0.1599], ["Li", "2i", 0.416, 0.3789, 0.5235], ["Li", "2i", 0.4395, 0.8771, 0.9781], ["Li", "2i", 0.4496, 0.1246, 0.261], ["Li", "2i", 0.4741, 0.6589, 0.6483], ["Nb", "2i", 0.0065, 0.3735, 0.3498], ["Nb", "2i", 0.1413, 0.1245, 0.8565], ["Nb", "2i", 0.2426, 0.1274, 0.6385], ["Nb", "2i", 0.3924, 0.6237, 0.8553], ["O", "2i", 0.0229, 0.3555, 0.8567], ["O", "2i", 0.0367, 0.1369, 0.5546], ["O", "2i", 0.0422, 0.8739, 0.2523], ["O", "2i", 0.1005, 0.6342, 0.9404], ["O", "2i", 0.1034, 0.3764, 0.6574], ["O", "2i", 0.1302, 0.1431, 0.3436], ["O", "2i", 0.1462, 0.8877, 0.0629], ["O", "2i", 0.193, 0.6235, 0.7494], ["O", "2i", 0.2053, 0.3842, 0.4365], ["O", "2i", 0.2638, 0.8731, 0.8429], ["O", "2i", 0.2775, 0.6142, 0.5593], ["O", "2i", 0.3094, 0.3725, 0.2471], ["O", "2i", 0.3401, 0.113, 0.9437], ["O", "2i", 0.359, 0.8961, 0.643], ["O", "2i", 0.4217, 0.364, 0.0563], ["O", "2i", 0.4238, 0.1251, 0.7506], ["O", "2i", 0.4747, 0.8575, 0.441], ["O", "2i", 0.4882, 0.6059, 0.1558]], "relaxed_in": "r²SCAN", "starting_structure": "a calculated one from the Materials Project"}, "values": {"host_band_gap_eV": 4.94, "p_type_limit_above_valence_band_eV": 1.19, "n_type_limit_below_conduction_band_eV": null, "growth_for_these_limits": "the best for each doping"}, "ground_state": {"method": "r²SCAN", "program": "our DFT code", "energy_above_hull_meV_per_atom": 0, "magnetic_order": "none"}, "notes_on_the_results": {"notes": ["The limits are from vacancies of Li, Nb and O; interstitial Li, Nb and O; the antisites O on Li, O on Nb, Li on O, Nb on O, Nb on Li and Li on Nb. Of the sites of Li, Nb and O, only three each were calculated. Net charges are in brackets, with any spin. With its electrons paired, each is taken at its usual charges, or, if it has none, at growing charges of both signs, up to one that is too great for it, and beyond 4 only as far as its ions' full charges lead. Unpaired electrons are tried where one of those states has a level for them. A listed state needn't be the defect's stable one anywhere in the gap, and at a high charge may include carriers that the host traps beside it. The supercell has 152 atoms, and its images lie 8.8 Å apart. There, at one mean-value k-point, away from Γ, VASP relaxed 158 defect structures with PBEsol, and then, with r²SCAN, each defect's best at each charge that it held. A relaxation stops, often at its first step in the second functional, once it is predicted to gain under 4 meV more in the first or 8 meV in the second, and that gain is counted. One that runs out of steps may have up to 50 meV left. The size correction (after Kumagai and Oba) uses a static permittivity of 18 to 21 by axis.", "p-type limit: 1.19 eV, counted from the valence-band top into the gap. With the Fermi level there, the O vacancy (2+) costs nothing. This is in the growth that favours p-type doping most, with chemical potentials, counted from the elements at 0 K, of −2.42 eV for Li, −9.48 eV for Nb and −1.10 eV for O, in equilibrium with O₂ gas at 1000 K and 1 bar and solid Li₂O from the Materials Project.", "In that growth, with the Fermi level at the valence-band top, the formation energies, in the order in which the donors would pin it, are −2.39 eV for the O vacancy (2+), −4.68 eV for Nb on Li (4+), −3.42 eV for Li on O (3+), −1.06 eV for interstitial Li (+), −7.23 eV for Nb on O (7+), −4.24 eV for Nb on O (6+, spin 1/2), −2.87 eV for interstitial Nb (5+), −1.59 eV for Nb on Li (3+, spin 1/2), 0.03 eV for Nb on O (5+), 0.21 eV for interstitial Nb (4+, spin 1/2), 0.14 eV for Li on O (2+, spin 1/2), 1.29 eV for O on Li (3+), 2.86 eV for Nb on O (4+, spin 1/2), 1.54 eV for O on Li (2+, spin 1/2), 1.34 eV for the O vacancy (+, spin 1/2), 2.26 eV for O on Li (+), 7.04 eV for Nb on O (3+), 4.29 eV for Li on O (+), 10.65 eV for Nb on O (2+, spin 1/2), 6.14 eV for O on Nb (+, spin 1) and 14.87 eV for Nb on O (+, spin 1). Around the O vacancy (2+), its nearest Nb (at first 1.90 Å away) moves about 0.3 Å outwards, and its 5 nearest Li (at first 2.03 to 2.18 Å away) move about 0.25 Å outwards.", "n-type limit: not settled, since a calculation gave no energy for the Nb vacancy (5−), which might pin first. The structures that did settle put it at −0.03 eV or more, counted from the conduction-band bottom into the gap. Only with the Fermi level at that value would interstitial O (2−) cost nothing. This is with chemical potentials, counted from the elements at 0 K, of −0.59 eV for Li, −0.30 eV for Nb and −4.77 eV for O, in equilibrium with solid Li₂O from the Materials Project and solid LiNbO₂ from the Materials Project.", "In that growth, with the Fermi level at the conduction-band bottom, the formation energies, in the order in which the acceptors would pin it, are 0.07 eV for interstitial O (2−), 0.89 eV for Li on Nb (4−), 0.35 eV for the Li vacancy (−), 2.50 eV for O on Li (3−), 2.63 eV for Li on Nb (3−, spin 1/2), 6.33 eV for O on Nb (5−), 7.80 eV for O on Nb (4−, spin 1/2), 4.25 eV for O on Li (2−, spin 1/2), 2.55 eV for interstitial O (−, spin 1/2), 11.41 eV for O on Nb (3−), 4.51 eV for Li on O (−), 5.75 eV for Nb on O (−), 6.25 eV for O on Li (−), 12.91 eV for O on Nb (2−, spin 1/2) and 15.54 eV for O on Nb (−). Interstitial O (2−) has 6 Li at 1.84 to 1.89 Å.", "O on Nb (3+) and O on Nb (2+) are left out, since each doesn't hold that charge here, and takes electrons from the valence band or from distant atoms. O on Nb (7−), O on Nb (6−), Li on O (3−), Li on O (2−), Nb on O (3−) and Nb on O (2−) are left out, since each doesn't hold that charge here, and gives electrons to the conduction band or to distant atoms. Whether a defect holds a charge was tested only in PBEsol or r²SCAN, so a state that is left out might be held with the Fermi level between r²SCAN's band edge and HSE06's. One of the runs for each of Nb on O (5+), Nb on O (7+), O on Li (3−), O on Nb (5−) and O on Nb (7−) gave no usable energy, so a cheaper form may have been missed. A hole or an electron in a wide orbital that is made of a band's own states is taken to move with that band's edge from r²SCAN to HSE06. The formation energies above include that change, which is 0.77 eV for O on Nb (+, spin 1) and 0.66 eV for Li on O (−)."]}, "run_times": {"this_property": ["Our DFT code, r²SCAN single point (76 atoms, 16 k-points): 25 s on 4 vCPUs (Intel Xeon 6975P-C).", "Our DFT code, HSE06 single point with band energies (76 atoms, 12 k-points, bands at 3 k-points): 5.0 min on 32 vCPUs (Intel Xeon).", "Our DFT code, r²SCAN single point with band energies (76 atoms, 30 k-points, bands at 4 k-points): 11 s on 16 vCPUs (AMD EPYC).", "Our DFT code, r²SCAN DFPT Γ-point phonons, permittivity and Born charges with their ground state (76 atoms, 16 k-points, further k-points of its own for the field's response): 13 s on one H100 GPU.", "pydefect, finite-size charge corrections, 183 runs: 2 to 4 s each on 4 vCPUs, summing to 8.8 min.", "Its runs, timed or not, include those on the perfect crystal, and any on an element, but not those behind its hull of competing phases."]}}